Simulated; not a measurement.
{"material": "amorphous Zr₆₃Ta₃₇", "family": "amorphous metals", "design": {"base": "Zr", "second": "Ta", "second_percent": 37, "third": null, "third_percent": 0, "fourth": null, "fourth_percent": 0}, "nominal_atomic_percent": {"Ta": 37.0, "Zr": 63.0}, "method": "One cell of this glass, which learned potentials quenched from the melt and DFT then relaxed. One cell's values scatter about the glass's. So fast a quench leaves more disorder than a real glass has, and the composition may really crystallise or unmix. VASP then calculated the cells in r²SCAN at one k-point, without spin. A cell counts as relaxed if no force is over 0.15 eV/Å. For the moduli, our DFT code relaxed the atoms of this cell further, to a tolerance of 0.01 eV/Å, in r²SCAN at one k-point, at VASP's volume and with spin treated as in VASP. No atom moved by more than 0.14 Å. Our DFT code then relaxed the atoms again under each of six strains, at ±1%. A cell gives no moduli if an atom then moves by over 0.15 Å. One k-point is coarse for a metal, so a finer mesh could move the moduli either way. The moduli are Voigt's averages, an upper bound. Neighbours are counted within the mean of their solid-angle shells, and their means are over the atoms. The mean bond length averages each kind of bond's median. The formation energy is from the elements' crystals and molecules, whose runs had their own cutoff and k-meshes, with no correction.", "check_against_measurements": {"summary": "Against measurements on amorphous metals, this method's mean error, and its root-mean-square error in a change, were: density 3% high and 9% (31 cases); Young's modulus 9% low and 17% (58 cases, and 2 with no value). Over amorphous materials of all sorts, they were 1% high and 2% for 50 bond lengths, and 1% high and 13% for 53 coordination numbers. No formation energy or thermal conductivity was compared. Magnetisations were compared almost only for alloys rich in Fe, Co and Ni. The spins start parallel, so a dilute alloy can keep a moment here and really be no ferromagnet, as Co₄₅Y₅₅ did, with 0.12 T. Moduli for which DFT relaxed the atoms under strain, as here, weren't compared with measurements. In those that were, a learned potential proposed how the atoms shift, which relaxes them less fully, and so gives stiffer values. So this record's method is probably further below measured moduli, on average, than that comparison shows.", "properties": {"density": {"bar": "missed, with an error in a change of 9%, against a bar of 5.5% and 80% for predicting no change", "least_change_taken_as_resolved": "10%"}, "Young's modulus": {"bar": "unchecked", "least_change_taken_as_resolved": "22%"}}}, "known_limit": "The mean bond length averages each kind of bond's median length, by their numbers. So it isn't a true mean, and can't show a tail of long bonds.", "atoms_in_the_cell": {"Ta": 36, "Zr": 62}, "density_g_per_cm3": 9.637, "youngs_modulus_gpa": 57.544, "mean_coordination": 12.49, "mean_bond_length_angstrom": 3.118, "formation_energy_ev_per_atom": 0.182, "bulk_modulus_gpa": 111.898, "shear_modulus_gpa": 20.344, "failures": [], "structure_from_the_learned_potential": {"cubic_cell_side_angstrom": 12.824, "positions_angstrom": {"Ta": [[0.665, 6.029, 6.444], [6.489, 3.788, 0.214], [10.047, 12.342, 4.782], [8.865, 0.196, 11.018], [9.911, 10.047, 6.424], [11.725, 12.401, 10.25], [4.573, 10.608, 10.999], [11.398, 6.774, 2.392], [9.381, 8.283, 10.759], [1.559, 11.71, 2.602], [5.643, 6.956, 7.16], [8.135, 1.694, 0.915], [10.998, 7.387, 5.242], [0.754, 1.242, 1.354], [9.602, 10.635, 9.508], [5.024, 8.732, 0.269], [4.669, 4.46, 2.671], [7.298, 0.695, 3.487], [5.989, 6.243, 4.508], [6.665, 11.932, 9.464], [6.426, 1.896, 9.743], [10.381, 10.789, 12.265], [0.691, 3.341, 5.668], [9.843, 9.427, 3.606], [5.268, 9.367, 5.665], [4.515, 11.657, 7.478], [9.187, 8.347, 1.026], [8.815, 6.671, 3.405], [5.446, 2.688, 4.69], [11.613, 12.105, 2.276], [5.988, 4.028, 7.169], [3.994, 0.328, 9.848], [7.967, 8.169, 5.652], [0.3, 11.799, 12.62], [8.591, 3.019, 11.336], [2.147, 4.902, 10.988]], "Zr": [[6.178, 0.918, 6.955], [10.589, 7.95, 8.176], [2.28, 9.692, 0.44], [4.171, 2.65, 11.625], [0.837, 3.805, 8.617], [3.045, 7.634, 5.648], [12.086, 9.417, 1.361], [6.005, 4.732, 10.01], [12.394, 4.031, 12.036], [1.817, 11.254, 9.887], [3.55, 9.842, 3.265], [2.608, 8.108, 10.905], [3.706, 3.006, 8.715], [10.17, 5.244, 10.21], [12.369, 10.462, 4.687], [3.162, 1.434, 6.294], [3.45, 4.651, 5.718], [7.586, 3.759, 3.081], [12.508, 3.651, 2.237], [12.371, 9.504, 10.584], [3.213, 6.082, 8.604], [8.777, 11.642, 1.738], [0.251, 0.638, 4.56], [1.069, 0.837, 8.122], [5.567, 11.446, 1.603], [7.453, 10.185, 11.954], [3.735, 9.149, 8.273], [8.015, 6.542, 8.632], [0.578, 8.725, 7.404], [11.383, 7.009, 12.303], [10.23, 1.758, 3.009], [5.749, 7.953, 10.313], [2.209, 10.972, 6.059], [2.56, 2.31, 3.498], [11.205, 1.86, 6.569], [10.979, 1.256, 12.73], [11.1, 2.279, 9.69], [0.905, 8.231, 3.62], [12.056, 11.491, 7.543], [2.404, 3.774, 0.858], [4.483, 12.461, 4.382], [1.312, 5.407, 3.656], [3.129, 12.712, 0.106], [3.741, 7.1, 2.534], [7.798, 6.333, 11.859], [8.478, 2.164, 5.582], [6.121, 0.318, 12.111], [7.429, 11.179, 5.205], [8.564, 3.191, 8.394], [9.62, 4.595, 0.964], [6.837, 9.066, 2.902], [0.177, 6.527, 9.613], [6.62, 6.407, 1.578], [1.219, 1.592, 11.07], [9.12, 0.004, 7.879], [4.356, 5.918, 12.414], [7.186, 9.547, 8.075], [8.407, 5.269, 5.942], [1.245, 6.579, 0.632], [5.118, 1.745, 1.872], [10.928, 4.534, 4.394], [11.111, 4.909, 7.38]]}}, "structure_relaxed_by_dft": {"cubic_cell_side_angstrom": 12.8, "positions_angstrom": {"Ta": [[0.663, 6.025, 6.48], [6.371, 3.654, 0.116], [9.922, 12.36, 4.821], [8.823, 0.102, 11.002], [9.839, 10.047, 6.398], [11.666, 12.326, 10.199], [4.602, 10.626, 10.944], [11.456, 6.676, 2.398], [9.51, 8.168, 10.792], [1.559, 11.732, 2.646], [5.614, 6.981, 7.134], [8.076, 1.576, 0.885], [11.023, 7.389, 5.166], [0.766, 1.259, 1.309], [9.548, 10.53, 9.469], [5.073, 8.797, 0.287], [4.591, 4.54, 2.759], [7.261, 0.673, 3.467], [6.059, 6.167, 4.503], [6.689, 11.891, 9.383], [6.42, 1.853, 9.616], [10.343, 10.723, 12.264], [0.746, 3.321, 5.765], [9.82, 9.396, 3.595], [5.179, 9.336, 5.629], [4.563, 11.609, 7.44], [9.146, 8.337, 1.003], [8.833, 6.661, 3.326], [5.551, 2.83, 4.74], [11.632, 12.143, 2.275], [6.023, 4.021, 7.251], [3.968, 0.305, 9.74], [7.983, 8.13, 5.63], [0.313, 11.763, 12.537], [8.574, 2.963, 11.36], [2.139, 5.054, 11.015]], "Zr": [[6.247, 0.861, 6.817], [10.567, 7.915, 8.047], [2.242, 9.688, 0.481], [4.006, 2.658, 11.4], [0.787, 3.808, 8.798], [3.004, 7.6, 5.639], [12.038, 9.427, 1.377], [5.993, 4.678, 10.036], [12.425, 3.964, 12.147], [1.753, 11.243, 9.893], [3.507, 9.87, 3.238], [2.509, 8.136, 10.989], [3.621, 3.021, 8.579], [10.186, 5.237, 10.274], [12.313, 10.527, 4.653], [3.268, 1.392, 6.237], [3.496, 4.657, 5.77], [7.575, 3.765, 2.959], [12.584, 3.604, 2.306], [12.308, 9.504, 10.472], [3.195, 6.147, 8.6], [8.784, 11.598, 1.788], [0.262, 0.718, 4.562], [1.133, 0.798, 7.95], [5.548, 11.454, 1.609], [7.478, 10.137, 11.882], [3.604, 9.186, 8.316], [7.977, 6.574, 8.661], [0.554, 8.741, 7.334], [11.551, 6.993, 12.338], [10.184, 1.75, 2.975], [5.608, 7.857, 10.327], [2.222, 10.95, 5.943], [2.554, 2.335, 3.52], [11.159, 1.92, 6.53], [10.939, 1.216, 12.7], [11.09, 2.265, 9.686], [0.872, 8.272, 3.585], [11.975, 11.423, 7.527], [2.503, 3.649, 0.82], [4.483, 12.414, 4.305], [1.35, 5.421, 3.731], [3.125, 12.69, 0.114], [3.798, 7.245, 2.526], [7.768, 6.229, 11.882], [8.464, 2.217, 5.568], [6.063, 0.381, 12.018], [7.34, 11.126, 5.225], [8.572, 3.222, 8.448], [9.694, 4.604, 0.974], [6.845, 9.052, 2.927], [0.156, 6.579, 9.567], [6.571, 6.401, 1.575], [1.185, 1.505, 10.967], [9.171, 0.039, 7.914], [4.357, 5.932, 12.474], [7.026, 9.478, 8.106], [8.382, 5.252, 5.892], [1.356, 6.471, 0.773], [5.042, 1.786, 1.887], [10.959, 4.5, 4.419], [11.071, 4.929, 7.419]]}}, "run_times": ["melt and quench on the learned potential PET-MAD-S 1.6, 3 runs (98 atoms): 6,914 to 9,344 s each on 4 vCPUs (AMD EPYC).", "tight r²SCAN relaxation in our DFT code, 6 runs (98 to 102 atoms): 68 to 237 s each on 16 vCPUs (AMD EPYC, Intel Xeon).", "r²SCAN relaxations in our DFT code at a strain of each sign, 22 runs (98 to 102 atoms): 87 to 275 s each on 16 vCPUs (AMD EPYC, Intel Xeon)."]}